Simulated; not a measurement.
{"formula": "Mg2ScUO6", "space_group": "R3", "property": "band gap", "method": {"name": "HSE06, without phonons or spin–orbit coupling", "program": "dft", "known_error": "We have no test on such magnets, and in our tests on four magnetic dioxides of actinides HSE06 missed the measured gap by 0.3 eV on average."}, "notes": ["The least direct gap is taken within one spin.", "HSE06's band edges were sought on its k-mesh, at points where the ground state's bands lie at or near their edges, and where its own levels pointed to a narrower gap. So a place that symmetry doesn't fix is usually taken from those bands, and is only rough.", "Spin–orbit coupling, which is left out, splits a partly filled f shell, and may change this gap markedly.", "Coordinates of k are in the reciprocal axes of the conventional cell.", "The remaining notes are on the crystal's structure and ground state.", "The ground state's moments on uranium are the spins alone, without the orbital moments that spin–orbit coupling brings. The real moments on uranium, and their order, may be quite different, or they may vanish.", "r²SCAN+U can choose the wrong magnetic order, or give one to a crystal that really has none."], "caution": "The crystal's structure or ground state is in some doubt; see the notes after the results.", "values": {"band_gap_eV": 4.02, "gap_type": "indirect, but nearly direct", "valence_top_at": "near k = (0.67, −0.34, 0.22)", "conduction_bottom_at": "near k = (0.25, 0, 0.25)", "least_direct_gap_eV": 4.04, "least_direct_gap_at": "near k = (0.57, −0.11, 0.06)", "band_gap_with_spin_orbit_eV": null, "sizes_of_the_largest_moments_within_atomic_spheres_μB": {"U": 0.89}}, "structure": {"cell": {"a": 5.358, "c": 14.339}, "sites": [["Mg", "3a", 0, 0, 0], ["Mg", "3a", 0, 0, 0.498], ["Sc", "3a", 0, 0, 0.2084], ["U", "3a", 0, 0, 0.7078], ["O", "9b", 0.0102, 0.3026, 0.1065], ["O", "9b", 0.0296, 0.6648, 0.2729]], "relaxed_in": "r²SCAN+U (U = 1 eV on uranium)", "starting_structure": "a calculated one from the Alexandria database"}, "ground_state": {"method": "r²SCAN+U", "program": "dft", "energy_above_hull_meV_per_atom": 37, "band_gap_eV": 2.69, "band_gap_with_spin_orbit_eV": 2.39, "magnetic_order": "ferromagnetic", "kind_of_order_is_decided_in_this_method": false}, "notes_on_the_results": {"notes": ["Both edges belong to the majority spin.", "HSE06 with spin–orbit coupling isn't set up here for magnets. The change that the coupling makes in r²SCAN+U would leave a gap of 3.72 eV, but what it does to this partly filled shell there needn't hold in HSE06.", "The remaining notes are on the crystal's structure and ground state.", "The magnetic order is undecided, since the lowest states are too close to rank with confidence.", "The gap depends on the order: in r²SCAN+U and on the same k-points, another state, with opposed spins and no net moment, has a gap that is 0.09 eV wider."]}, "run_times": {"this_property": ["HSE06 single point with band energies, 2 runs (10 atoms, 4×4×4 k-mesh, bands at 5 k-points, spin-polarised): 54 s to 2.0 min each on 16 vCPUs.", "PBEsol+U single point, 2 runs (10 atoms, 25 k-points, spin-polarised): 5 to 7 s each on 4 vCPUs (Intel Xeon).", "PBEsol+U search for the lowest filling of the orbitals (10 atoms, 25 k-points, spin-polarised, light settings): 7 s on 4 vCPUs (Intel Xeon).", "Together these used 47 vCPU-minutes."]}}